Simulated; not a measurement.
{"formula": "La3CuO6", "space_group": "Cmc2_1", "property": "magnetic ground state among collinear orders", "method": {"name": "r²SCAN", "program": "dft", "known_error": "On insulators without a U in our tests, it told rightly whether a magnet has a net moment or is an antiferromagnet in 124 of 135, missed measured ordered moments by 0.4 μB on average, and gave an order to 9 of 22 that really have none. Its competing phases and elements may have used one too. Put on one zero, their energies agreed within 0.13 meV per atom in nine of ten, but about one magnetic run in fifty ended in another state."}, "notes": ["The moments are spins alone, and a site's is that within a sphere whose radius is about 0.4 of its atom's shortest bond.", "A label such as O1 counts that element's sites, in the structure's order."], "caution": "Some of these results are doubtful; see the notes after them.", "values": {"magnetic_order": "ferromagnetic", "kind_of_order_is_decided_in_this_method": true, "net_moment_μB_per_formula_unit": 2.0, "magnetisation_T": 0.15, "site_moments_μB": {"Cu": 0.88, "O1": 0.16, "O2": 0.27, "O3": 0.27}, "list_of_orders": [{"order": "parallel spins", "energy_meV_per_magnetic_atom": 0}, {"order": "spins opposed in none of the Cu–Cu pairs at 5.29 Å and half at 5.68 Å", "energy_meV_per_magnetic_atom": 2.6}, {"order": "spins opposed in half of the Cu–Cu pairs at 5.29 Å and 1/4 at 5.68 Å", "energy_meV_per_magnetic_atom": 4.5}, {"order": "spins opposed in none of the Cu–Cu pairs at 5.29 Å and all at 5.68 Å", "energy_meV_per_magnetic_atom": 5.1}, {"order": "spins opposed in all of the Cu–Cu pairs at 5.29 Å and none at 5.68 Å", "energy_meV_per_magnetic_atom": 6.3}]}, "structure": {"cell": {"a": 9.367, "b": 11.782, "c": 5.731}, "sites": [["La", "4a", 0, 0.1058, 0], ["La", "8b", 0.1941, 0.3924, 0.036], ["Cu", "4a", 0, 0.3112, 0.5675], ["O", "4a", 0, 0.2865, 0.2427], ["O", "4a", 0, 0.4522, 0.7315], ["O", "8b", 0.1499, 0.2424, 0.7395], ["O", "8b", 0.159, 0.0108, 0.2718]], "relaxed_in": "r²SCAN", "starting_structure": "a calculated one from the Alexandria database"}, "ground_state": {"method": "r²SCAN", "program": "dft", "energy_above_hull_meV_per_atom": 85}, "notes_on_the_results": {"notes": ["By their coarse meshes of k-points, the list's energies can be several meV off.", "Another structure of this formula, one from OQMD in space group P2/m, lies 83 meV per atom below the crystal.", "This is the lowest state found from nine collinear starts. The list's distances and energies, per Cu, are from rougher runs with fewer k-points, on the structure relaxed from parallel spins. With the full k-points, and relaxed only where that promised a gain, the best other state lies 2.6 meV per Cu higher. The list leaves out further states, from +5.4 up.", "Without a U, the gap in r²SCAN of a compound with moments on an open d shell can be several times too narrow."]}}